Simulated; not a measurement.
{"formula": "HfZrCo", "space_group": "Ima2", "property": "plasma frequency and Fermi velocity", "method": {"name": "r²SCAN", "program": "The DFT code and BoltzTraP2 26.3.1", "known_error": "In our tests on 28 metals, its plasma frequencies missed the measured ones by 13% in the median and were mostly too high, most of all in the magnets Fe and FeSn, at 1.7 and 2.6 times the measured."}, "notes": ["BoltzTraP2 interpolated the bands from 2017 irreducible k-points. The sums over the Fermi surface are at 300 K, without spin–orbit coupling, averaged over magnetic domains. The plasma frequency is Drude's, unscreened. All electrons are taken to have one mean free path λ, which isn't calculated. Correlations that make electrons heavier are left out.", "These are the figures of the magnetic order that is given, and can change much with that order.", "The remaining notes are on the crystal's structure and ground state.", "r²SCAN puts the magnetic metals Cr, Fe and Co too low in energy beside many of their compounds, so one that has been made can seem unstable, most of all where that element is among its competing phases.", "r²SCAN can give a metal moments that are too large, or that the real one lacks, and can choose the wrong order."], "structure": {"cell": {"a": 5.568, "b": 6.287, "c": 6.266}, "sites": [["Hf", "4b", 0.25, 0.1759, 0], ["Zr", "4b", 0.25, 0.6753, 0.1488], ["Co", "4a", 0, 0, 0.3221]], "relaxed_in": "r²SCAN", "starting_structure": "a calculated one from the Open Quantum Materials Database"}, "values": {"plasma_frequency_eV": 2.56, "rms_fermi_velocity_1e5_m_per_s": 2.47, "resistivity_times_mean_free_path_1e-16_ohm_m2": 19.6, "lowest_plasma_frequency_eV": 2.54, "highest_plasma_frequency_eV": 2.6, "resistivity_times_mean_free_path_along_best_axis_1e-16_ohm_m2": 18.8, "resistivity_times_mean_free_path_along_worst_axis_1e-16_ohm_m2": 21.0}, "ground_state": {"method": "r²SCAN", "program": "dft", "energy_above_hull_meV_per_atom": 90, "magnetic_order": "antiferromagnetic"}, "notes_on_the_results": {"notes": ["The plasma frequency is 2.60 eV along b, 2.55 along c and 2.54 along a, with a root mean square of 2.56. On their own k-mesh, these sums have 0.75 states per eV and atom at the Fermi level.", "The resistivity times λ is 18.8 × 10⁻¹⁶ Ω m² along b, 19.3 along c and 21.0 along a, with a harmonic mean of 19.6."]}, "run_times": {"this_property": ["r²SCAN single point with band energies, 11 runs (12 atoms, 384 k-points, spin-polarised): from 78 s (bands at 105 k-points) to 2.6 min (bands at 504 k-points) on 16 vCPUs (AMD EPYC), summing to 23 min.", "BoltzTraP2, band interpolation and Boltzmann transport, 4 runs (12 atoms, 20 bands): from 6 s (105 irreducible k-points) to 30 s (2,017 irreducible k-points) on 4 vCPUs (AMD EPYC), summing to 50 s.", "Together these used 6.1 vCPU-hours."]}}